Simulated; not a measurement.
{"property": "binding of a point defect to a dislocation", "host": "Ge", "host_structure": "diamond-cubic", "dislocation": "perfect screw dislocation", "burgers_vector": "1/2⟨110⟩, 4.02 Å long", "line": "⟨110⟩", "form": "glide set, reconstructed with a double period, which in r²SCAN lies 0.06 eV/Å above the lowest form found", "defect": "interstitial C", "series": ["Interstitials at the perfect screw dislocation (glide set) in Ge, by defect", "Interstitial C at the dislocations of Ge, by dislocation", "Interstitial C at the perfect screw dislocation (glide set) in diamond-cubic elements, by host"], "definition": "The defect's energy in the perfect crystal less that at its best place found at the core, each over the same cell without it, so that a positive value means attraction. The defect is defined by the atoms added and removed, and may take any shape. The main value has the Fermi level 48% of the way up each method's own gap, which is about as near to the middle as the clean cores stay neutral in HSE06, and on each side the charge that HSE06 makes stable there, among those found. The cores' own bands keep their filling.", "cell": "A periodic cell of 576 atoms, 16.1 Å long along the line, has two straight dislocations of opposite sign. Each lies 20 Å from the nearest other, and the cell was strained to cancel its mean stress, except along the line. They were begun undissociated, and the cell is too small for widely split partials. One dislocation takes the defect.", "method": "Plane-wave PAW DFT in our DFT code, at 0 K, with no vibrations or spin–orbit coupling. Every run has a cutoff of 330 eV (the middle of its fade, and below the program's default for many elements), with our DFT code's larger frozen core for Ge, and Gaussian smearing of 0.01 eV. r²SCAN relaxed the structures, at its own lattice. The values in HSE06 and a dielectric-dependent r²SCAN hybrid (5.6% exact exchange, which is 1/ε∞ in r²SCAN) are single points on those. Each supercell's energy follows our DFT code's search for lower electronic states, magnetic ones included. The reference is a perfect supercell of 576 atoms with the same length along the line. Forces are under 0.02 eV/Å, at the k-point (¼, ¼, ¼). Charged cells have Kumagai and Oba's correction, with r²SCAN's static permittivity (a mean of 17.7), and the two cells are aligned by the potential at the atoms farthest from the cores. A charge counts only where our own test finds its carriers bound to the defect, and not spread through the cell or along a core. A carrier that only a hybrid's own relaxation would trap is missed.", "search": "At the core the learned potential PET-MAD made 96 relaxations, from unlike hollows and other places and from random leaps. At each charge of the main search another learned potential relaxed 76 starts. In 40 more in all, the interstitial had changed places with a near atom. DFT relaxed 6 structures: the lowest of those, and at other charges its own lowest. The perfect crystal was searched likewise, with 4 in DFT.", "known_errors": "This kind of calculation missed its small check against measurements. In Si, r²SCAN binds neutral O 44% and neutral B 90% more strongly than measured, and neutral Au 53% more weakly, though measurements average over sites. A weaker check of sites, mostly against images of nitride alloys, passed with 9 of 10: in eight cases in GaN, AlN and diamond (four from one experiment) r²SCAN puts the solute on the observed side of the core, as its size alone would, and in GaN it picks the dislocation that gathers more Al, but not the one that gathers more Mg. Binding energies in other hosts, and the charge levels, are unchecked. In 15 repeats, a cell with 1.8 times the atoms changed r²SCAN's binding by 0.025 eV (3%) on average, and by up to 0.08 eV (20%) for a charged dopant in GaAs. In 5, a longer line changed it by 0.016 eV (1%) on average. In 29 random cases, two searches from different seeds, one twice as wide and neither with exchanges of atoms, gave main values within 0.05 eV in 25. For a vacancy and an interstitial in SiC they differed by 0.6 and 0.7 eV (19 and 66%). In 6 cases the energy at some charge differed by over 0.1 eV, so the other charges and the levels are less sure. On 67 bindings in 14 semiconductors, r²SCAN in VASP differed by 0.024 eV (2%) on average, and at most by 0.18 eV (43%), for Cu in InP. That leaves out five in which VASP ended in another spin state, and those in which it gave no value. In 58 tests of r²SCAN, PBEsol and RPBE on small cells, these settings gave forces within 0.5% of those at 600 eV with the default cores.", "doubts": ["Some of these results are doubtful; see the notes after them."], "charge": {"at_the_core": 0, "in_the_perfect_crystal": 0}, "binding_energy_eV": {"r²SCAN": 2.32, "HSE06": 2.44, "dielectric-dependent r²SCAN hybrid": 2.32}, "agreement": "All find attraction. They span 0.12 eV, or 5% of their mean size.", "by_charge": {"+2": {"r²SCAN at the core": "leaves holes in a band", "r²SCAN in the perfect crystal": "not calculated"}, "+1": {"r²SCAN at the core": "not calculated", "r²SCAN in the perfect crystal": "3 Ge at 1.86–1.95 Å, 1.0 μB"}, "0": {"r²SCAN at the core": "4 Ge at 2.01–2.07 Å, 0.0 μB", "r²SCAN in the perfect crystal": "3 Ge at 1.83–1.92 Å, 0.0 μB", "binding_eV": {"r²SCAN": 2.32, "HSE06": 2.44}}, "−1": {"r²SCAN at the core": "leaves electrons in a band", "r²SCAN in the perfect crystal": "3 Ge at 1.86–1.89 Å, 1.0 μB, and metastable, as freeing carriers to a band gains 0.11 eV"}}, "charge_levels": {"about": "Transitions between the charges that count, in eV above the perfect crystal's valence edge, so with no shallow, hydrogen-like ones. HSE06 has only the charges that r²SCAN makes stable, or nearly so, in or near its gap, at the core or in the crystal. The core's are given only within the window in which the clean core stays neutral, as judged by the clean array's bands and by opening a bond to trap two carriers.", "r²SCAN": {"crystal's_gap": 0.34, "in_the_perfect_crystal": {"+1/0": 0.17}, "window": [0.05, 0.15], "at_the_core": "none found", "binding_eV_with_the_Fermi_level_at_the_window's_ends": [2.2, 2.3]}, "HSE06": {"crystal's_gap": 0.77, "in_the_perfect_crystal": {"+1/0": 0.32, "0/−1": 0.7}, "window": [0.17, 0.42], "at_the_core": "none found", "binding_eV_with_the_Fermi_level_at_the_window's_ends": [2.29, 2.44]}}, "by_place": {"about": "r²SCAN's binding at each unlike place that it relaxed, with the charge 0 there and in the perfect crystal.", "columns": ["x from the core's middle (Å)", "y", "the clean site's volume (% over the crystal's)", "nearest atoms", "binding (eV)"], "rows": [[0.8, -0.6, 3.8, "4 Ge at 2.01–2.07 Å", 2.32], [-2.6, 0.2, 2.3, "3 Ge at 1.83–1.92 Å", 2.17], [-0.2, 3.2, 2.0, "3 Ge at 1.83–1.92 Å", 2.11], [-0.8, 0.6, 3.8, "4 Ge at 2.03–2.08 Å", 2.02]]}, "structures_in_r²SCAN": {"about": "Of the main states. Atoms are given in Å from the guest, with z along the line, and at the core y normal to {111}. The crystal's nearest neighbours are 2.46 Å apart. An interstitial's clean site is the six nearest atoms of the clean cell. A Löwdin charge depends on its basis, and suits only a comparison of the two places.", "clean_core": {"period_ang": 8.03, "in_8.03_ang_of_line": {"rings_of_3_4_5_or_7_atoms": {"5": 4, "7": 8}, "atoms_without_their_four_usual_neighbours": {}}, "shortest_and_longest_bonds_ang": {"Ge–Ge": [2.4, 2.64]}, "least_and_greatest_bond_angle_deg": [92, 126]}, "at_the_core": {"ang_from_the_core's_middle": 1.1, "clean_site's_Voronoi_volume_percent_over_the_crystal's": 3.8, "electron's_potential_energy_at_the_clean_site_over_the_far_atoms'_eV": -0.0, "nearest_atoms": "4 Ge at 2.01–2.07 Å", "host_atoms_that_moved_over_0.3_bonds": 1, "Lowdin_charge_e": -0.68, "moment_added_to_the_cell_muB": 0.0, "atoms": ["C 0.00 0.00 0.00", "Ge -1.16 0.00 1.64", "Ge -1.37 1.07 -1.04", "Ge 1.83 0.83 0.26", "Ge -0.09 -2.02 -0.42", "Ge -3.53 0.27 0.32", "Ge 1.04 -3.08 1.59", "Ge 3.16 0.12 -1.78", "Ge 0.05 0.12 3.76", "Ge -1.49 3.49 -0.48", "Ge 1.87 3.32 0.91", "Ge -2.42 -2.93 -0.98", "Ge 3.25 0.16 2.20", "Ge 1.01 -3.05 -2.39", "Ge -1.68 1.18 -3.58", "Ge -0.15 -2.34 3.58", "Ge -3.69 -2.17 0.92"]}, "in_the_perfect_crystal": {"nearest_atoms": "3 Ge at 1.83–1.92 Å", "host_atoms_that_moved_over_0.3_bonds": 0, "Lowdin_charge_e": -0.85, "moment_added_to_the_cell_muB": 0.0, "relaxation_volume_from_the_cell's_pressure_ang3": 12.7, "atoms": ["C 0.00 0.00 0.00", "Ge -1.48 1.04 0.27", "Ge 1.51 1.14 0.32", "Ge -0.57 -1.80 0.32", "Ge 0.32 -2.73 -1.74", "Ge 2.68 0.61 -1.74", "Ge -2.33 1.65 -1.87", "Ge 0.32 -2.70 2.40", "Ge 2.65 0.60 2.40", "Ge 2.61 -1.85 -1.71", "Ge -2.25 1.59 2.49", "Ge -0.92 0.65 -3.64", "Ge 1.31 3.70 0.33", "Ge -3.06 -2.47 0.33", "Ge 2.62 -1.85 2.38", "Ge 1.41 1.46 -3.66", "Ge -0.91 -1.82 -3.66"]}}, "notes_on_the_results": {"doubts": ["In r²SCAN the clean cell would itself take up charge at that Fermi level, so the neutral line isn't the true reference there.", "Our DFT code warned of gap_may_close in HSE06 and the dielectric-dependent r²SCAN hybrid."]}, "run_times": ["r²SCAN relaxation of the host alone in the dipole's cell, with a search for lower electronic states, in our DFT code (576 atoms): 391 s on 32 vCPUs (AMD EPYC).", "a search of a defect's sites and shapes, with the learned potential PET-MAD, 2 runs (576 atoms): 329 to 467 s each on 16 vCPUs (AMD EPYC).", "r²SCAN relaxation of the defect in the dipole's cell, with a search for lower electronic states, in our DFT code, 6 runs (577 atoms): 43 to 59 s each on one H100.", "relaxations with a learned potential, and not DFT, 13 runs (577 atoms): 6 to 24 s each on one shared H100.", "r²SCAN relaxation of the host after the guest has left, in the dipole's cell, with a search for lower electronic states, in our DFT code, 2 runs (576 atoms): 29 to 36 s each on one H100.", "HSE06 single point of the defect in the dipole's cell, with a search for lower electronic states, in our DFT code (577 atoms): 52 s on one H100.", "HSE06 single point of the host alone in the dipole's cell, with a search for lower electronic states, in our DFT code (576 atoms): 47 s on one H200.", "r²SCAN relaxation of carriers that the clean core traps, in the dipole's cell, with a search for lower electronic states, in our DFT code, 2 runs (576 atoms): 489 to 642 s each on 32 vCPUs (AMD EPYC).", "dielectric-dependent r²SCAN hybrid single point of the defect in the dipole's cell, with a search for lower electronic states, in our DFT code (577 atoms): 65 s on one H100.", "dielectric-dependent r²SCAN hybrid single point of the host alone in the dipole's cell, with a search for lower electronic states, in our DFT code (576 atoms): 63 s on one H100.", "r²SCAN relaxation of the host alone in the perfect supercell, with a search for lower electronic states, in our DFT code (576 atoms): 359 s on 32 vCPUs (AMD EPYC).", "r²SCAN relaxation of the defect in the perfect supercell, with a search for lower electronic states, in our DFT code, 4 runs (577 atoms): 35 to 69 s each on one H100.", "HSE06 single point of the defect in the perfect supercell, with a search for lower electronic states, in our DFT code, 3 runs (577 atoms): 53 to 55 s each on one H100.", "HSE06 single point of the host alone in the perfect supercell, with a search for lower electronic states, in our DFT code (576 atoms): 46 s on one H200.", "dielectric-dependent r²SCAN hybrid single point of the defect in the perfect supercell, with a search for lower electronic states, in our DFT code (577 atoms): 65 s on one H100.", "dielectric-dependent r²SCAN hybrid single point of the host alone in the perfect supercell, with a search for lower electronic states, in our DFT code (576 atoms): 62 s on one H200."]}